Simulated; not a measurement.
{"formula": "CaZr4Ir5", "space_group": "P4/mmm", "property": "electric field gradients and quadrupole couplings", "method": {"name": "r²SCAN", "program": "dft", "known_error": "In our tests on 74 crystals, 83 quadrupole couplings of various elements lay typically 10% from the measured ones, and within 25% four times in five, though small ones can be far off."}, "notes": ["Spin–orbit coupling is left out, which can move the gradients at and beside Ir. In our tests it moved some heavy elements' by next to nothing, and Bi's in Bi₂Se₃ by over half."], "caution": "Some of these results are doubtful; see the notes after them.", "structure": {"cell": {"a": 3.266, "c": 17.312}, "sites": [["Ca", "1a", 0, 0, 0], ["Zr", "2g", 0, 0, 0.2071], ["Zr", "2g", 0, 0, 0.4037], ["Ir", "1d", 0.5, 0.5, 0.5], ["Ir", "2h", 0.5, 0.5, 0.1237], ["Ir", "2h", 0.5, 0.5, 0.3096]], "relaxed_in": "r²SCAN", "starting_structure": "a calculated one from the Alexandria database"}, "values": {"sites": null}, "ground_state": {"method": "r²SCAN", "program": "dft", "energy_above_hull_meV_per_atom": 60, "magnetic_order": "none"}, "notes_on_the_results": {"notes": ["The gradients are for atoms at rest. Vzz is the tensor's principal value of largest size, in 10²¹ V/m², and η its asymmetry. C_Q is the size of eQVzz/h, for ¹⁹¹Ir, which has spin 3/2 and Q = +816 mb (Stone, IAEA, INDC(NDS)-0833, 2021). A site's number counts its element's sites in the structure's order. None is given as a value, since a gradient at Ir didn't settle.", "At Ir1, Vzz = −0.95 along c and η = 0, so ¹⁹¹Ir has C_Q = 18.7 MHz and its NQR line at 9.33 MHz. A coarser mesh of k-points changes it by 12%.", "At Ir2, Vzz = −2.38 along c and η = 0, so ¹⁹¹Ir has C_Q = 46.9 MHz and its NQR line at 23.5 MHz. A coarser mesh of k-points changes it by 11%.", "The gradient at Ir3 didn't settle, since its Vzz of about −1.58 changes by 0.41 on a coarser mesh of k-points.", "By Löwdin's projections, Ir1's d orbitals hold 8.04 electrons, and dxy + dx²−y² − (dxz + dyz)/2 − dz² is 0.00, with z along the axis of Vzz; Ir2's d orbitals hold 8.10 electrons, and dxy + dx²−y² − (dxz + dyz)/2 − dz² is −0.17, with z along the axis of Vzz. These counts move charge from anions to cations, so they compare only between sites with like neighbours, and to about 0.03 electron. A positive imbalance makes Vzz more positive, but uneven p orbitals, which aren't counted, often outweigh it.", "Vzz at other sites: Ca −2.49, Zr1 +0.53, Zr2 +0.12.", "At another element's site that isn't called unsure, a coarser mesh of k-points may change the gradient by up to a quarter, or by 0.04 × 10²¹ V/m² where it is small."]}, "run_times": {"this_property": ["r²SCAN single point with electric field gradients (10 atoms, 2,166 k-points, 800 eV cutoff): 87 s on 16 vCPUs (Intel Xeon).", "r²SCAN single point with electric field gradients (10 atoms, 1,024 k-points, 800 eV cutoff): 2.1 min on 4 vCPUs (AMD EPYC).", "r²SCAN single point (10 atoms, 484 k-points): 25 s on 4 vCPUs (AMD EPYC).", "Together these used 33 vCPU-minutes."]}}